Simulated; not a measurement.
{"series": "Atoms on a site of B, beside a vacancy on a site of N, in monolayer h-BN", "what_changes": "what is put in", "about": "These values are gathered from the members' own records, and the series may have further members that aren't given here. A pair of members is compared in the methods that have both. The methods disagree on it if two put it in opposite orders, each by more than any stated margin, and it's otherwise too close to tell if one is within that margin. Signs are counted likewise. A percentage is null where the mean size is within the margin. Agreement between methods doesn't show that they're right.", "quantities": [{"quantity": "the neutral defect's formation energy, with every element from its own phase, in eV", "methods_and_checks": ["Plane-wave DFT, of single defects or pairs in free-standing monolayers, in cells of 72 to 252 sites at Γ, with no spin–orbit coupling. Each charge's lowest shape and spin was searched for, and charged cells are corrected to a lone defect. HSE06, r²SCAN+rVV10 and rev-vdW-DF2 are relaxed on their own lattices. The screened hybrid, whose exact exchange follows the sheet's screening, is a single point on HSE06's structure. X_Y is X on a site of Y, v a vacancy, ad an adatom and i an interstitial. The levels missed their lab check, by about 15% of the gap against 12 that were measured on substrates, and ordered those no better than chance. HSE06's type of doping was right in 24 of 26 cases. No formation energy was checked against a measurement."], "members": [{"member": "v_B–v_N", "HSE06": 11.81, "r²SCAN+rVV10": 11.82, "rev-vdW-DF2": 11.22}, {"member": "Be_B–v_N", "HSE06": 6.46, "r²SCAN+rVV10": 6.48, "rev-vdW-DF2": 6.16}, {"member": "C_B–v_N", "HSE06": 10.3, "r²SCAN+rVV10": 10.39, "rev-vdW-DF2": 9.92}, {"member": "O_B–v_N", "note": "At the charge 0 the same atoms were 3.5 eV lower as another defect, in HSE06, which isn't counted.", "HSE06": 9.51, "r²SCAN+rVV10": 9.53, "rev-vdW-DF2": 8.98}, {"member": "Na_B–v_N", "HSE06": 9.76, "r²SCAN+rVV10": 9.43, "rev-vdW-DF2": 9.09}, {"member": "Mg_B–v_N", "note": "The defect bends or strains the whole cell, so its energies depend on the cell's size, and a substrate would change them.", "HSE06": 8.19, "r²SCAN+rVV10": 8.07, "rev-vdW-DF2": 7.7}, {"member": "Al_B–v_N", "HSE06": 7.58, "r²SCAN+rVV10": 7.5, "rev-vdW-DF2": 7.23}, {"member": "Si_B–v_N", "HSE06": 7.44, "r²SCAN+rVV10": 7.48, "rev-vdW-DF2": 7.17}, {"member": "P_B–v_N", "note": "The defect bends or strains the whole cell, so its energies depend on the cell's size, and a substrate would change them.", "HSE06": 8.09, "r²SCAN+rVV10": 8.11, "rev-vdW-DF2": 7.9}, {"member": "V_B–v_N", "note": "Its reservoir is a metal that HSE06 suits poorly. The defect bends or strains the whole cell, so its energies depend on the cell's size, and a substrate would change them.", "HSE06": 7.98, "r²SCAN+rVV10": 8.71, "rev-vdW-DF2": 8.94}, {"member": "Cu_B–v_N", "HSE06": 9.47, "r²SCAN+rVV10": 9.41, "rev-vdW-DF2": 9.04}, {"member": "Zn_B–v_N", "HSE06": 8.26, "r²SCAN+rVV10": 8.08, "rev-vdW-DF2": 7.76}, {"member": "Ga_B–v_N", "HSE06": 8.45, "r²SCAN+rVV10": 8.36, "rev-vdW-DF2": 8.18}, {"member": "Ge_B–v_N", "HSE06": 8.42, "r²SCAN+rVV10": 8.42, "rev-vdW-DF2": 7.97}, {"member": "As_B–v_N", "HSE06": 8.95, "r²SCAN+rVV10": 8.93, "rev-vdW-DF2": 8.67}, {"member": "Nb_B–v_N", "note": "The defect bends or strains the whole cell, so its energies depend on the cell's size, and a substrate would change them.", "HSE06": 9.47, "r²SCAN+rVV10": 9.69, "rev-vdW-DF2": 9.52}, {"member": "Ag_B–v_N", "note": "The defect bends or strains the whole cell, so its energies depend on the cell's size, and a substrate would change them.", "HSE06": 10.89, "r²SCAN+rVV10": 10.71, "rev-vdW-DF2": 10.18}, {"member": "Cd_B–v_N", "note": "The defect bends or strains the whole cell, so its energies depend on the cell's size, and a substrate would change them.", "HSE06": 9.65, "r²SCAN+rVV10": 9.46, "rev-vdW-DF2": 9.06}, {"member": "In_B–v_N", "note": "The defect bends or strains the whole cell, so its energies depend on the cell's size, and a substrate would change them.", "HSE06": 9.79, "r²SCAN+rVV10": 9.62, "rev-vdW-DF2": 9.42}, {"member": "Sn_B–v_N", "note": "The defect bends or strains the whole cell, so its energies depend on the cell's size, and a substrate would change them.", "HSE06": 8.75, "r²SCAN+rVV10": 8.66, "rev-vdW-DF2": 8.23}, {"member": "Sb_B–v_N", "note": "The defect bends or strains the whole cell, so its energies depend on the cell's size, and a substrate would change them.", "HSE06": 9.12, "r²SCAN+rVV10": 9.04, "rev-vdW-DF2": 8.77}, {"member": "Ta_B–v_N", "note": "The defect bends or strains the whole cell, so its energies depend on the cell's size, and a substrate would change them.", "HSE06": 9.77, "r²SCAN+rVV10": 9.95, "rev-vdW-DF2": 9.7}, {"member": "Re_B–v_N", "note": "Its reservoir is a metal that HSE06 suits poorly.", "HSE06": 10.92, "r²SCAN+rVV10": 11.2, "rev-vdW-DF2": 10.9}, {"member": "Pb_B–v_N", "note": "The defect bends or strains the whole cell, so its energies depend on the cell's size, and a substrate would change them.", "HSE06": 9.12, "r²SCAN+rVV10": 9.04, "rev-vdW-DF2": 8.73}, {"member": "Bi_B–v_N", "note": "The defect bends or strains the whole cell, so its energies depend on the cell's size, and a substrate would change them.", "HSE06": 9.77, "r²SCAN+rVV10": 9.66, "rev-vdW-DF2": 9.32}], "agreement": {"margin": 0.1, "all methods": {"on_each_member's_sign": {"agree": 25, "disagree": 0}, "on_each_pair's_order": {"agree": 259, "disagree": 13, "too_close_to_tell": 28}}, "r²SCAN+rVV10 against HSE06": {"on_each_member's_sign": {"agree": 25, "disagree": 0}, "on_each_pair's_order": {"agree": 268, "disagree": 7, "too_close_to_tell": 25}, "mean_difference": -0.0068, "mean_absolute_difference_as_percent_of_the_mean_size": 1.5, "mean_absolute_difference_in_changes_between_members_as_percent_of_their_mean_size": 14.9}, "rev-vdW-DF2 against HSE06": {"on_each_member's_sign": {"agree": 25, "disagree": 0}, "on_each_pair's_order": {"agree": 261, "disagree": 13, "too_close_to_tell": 26}, "mean_difference": -0.326, "mean_absolute_difference_as_percent_of_the_mean_size": 4.5, "mean_absolute_difference_in_changes_between_members_as_percent_of_their_mean_size": 22.6}}}, {"quantity": "the (+1/0) level, in eV above the middle of each method's own gap", "methods_and_checks": ["Plane-wave DFT, of single defects or pairs in free-standing monolayers, in cells of 72 to 252 sites at Γ, with no spin–orbit coupling. Each charge's lowest shape and spin was searched for, and charged cells are corrected to a lone defect. HSE06, r²SCAN+rVV10 and rev-vdW-DF2 are relaxed on their own lattices. The screened hybrid, whose exact exchange follows the sheet's screening, is a single point on HSE06's structure. X_Y is X on a site of Y, v a vacancy, ad an adatom and i an interstitial. The levels missed their lab check, by about 15% of the gap against 12 that were measured on substrates, and ordered those no better than chance. HSE06's type of doping was right in 24 of 26 cases. No formation energy was checked against a measurement."], "members": [{"member": "v_B–v_N", "note": "HSE06's gap is 5.67 eV. At the charge +1, r²SCAN+rVV10 has another shape or spin than HSE06, and rev-vdW-DF2 starts from that. At the charge +1 the carrier is lower when spread over the cell in r²SCAN+rVV10, where a higher state that holds it is counted.", "HSE06": -3.07, "screened hybrid": -2.94, "r²SCAN+rVV10": -3.39, "rev-vdW-DF2": -3.39}, {"member": "Be_B–v_N", "note": "No such level was found in or near the gap."}, {"member": "C_B–v_N", "note": "HSE06's gap is 5.67 eV.", "HSE06": -1.18, "screened hybrid": -0.89, "r²SCAN+rVV10": -1.38, "rev-vdW-DF2": -1.29}, {"member": "O_B–v_N", "note": "HSE06's gap is 5.67 eV. At the charge +1 the same atoms were 3.6 eV lower as another defect, in r²SCAN+rVV10's rough search, which isn't counted. At the charge 0 the same atoms were 3.5 eV lower as another defect, in HSE06, which isn't counted.", "HSE06": -2.75, "screened hybrid": -2.6, "r²SCAN+rVV10": -2.86, "rev-vdW-DF2": -2.54}, {"member": "Na_B–v_N", "note": "HSE06's gap is 5.67 eV.", "HSE06": -2.62, "screened hybrid": -2.35, "r²SCAN+rVV10": -2.85, "rev-vdW-DF2": -2.55}, {"member": "Mg_B–v_N", "note": "HSE06's gap is 5.67 eV.", "HSE06": -2.96, "screened hybrid": -2.85, "r²SCAN+rVV10": -2.95, "rev-vdW-DF2": -2.58}, {"member": "Al_B–v_N", "note": "HSE06's gap is 5.67 eV.", "HSE06": -1.13, "screened hybrid": -1.02, "r²SCAN+rVV10": -1.43, "rev-vdW-DF2": -1.16}, {"member": "Si_B–v_N", "note": "HSE06's gap is 5.67 eV.", "HSE06": -1.79, "screened hybrid": -1.52, "r²SCAN+rVV10": -1.98, "rev-vdW-DF2": -1.86}, {"member": "P_B–v_N", "note": "HSE06's gap is 5.67 eV.", "HSE06": -1.41, "screened hybrid": -1.3, "r²SCAN+rVV10": -1.7, "rev-vdW-DF2": -1.37}, {"member": "V_B–v_N", "note": "HSE06's gap is 5.67 eV.", "HSE06": -1.55, "screened hybrid": -1.46, "r²SCAN+rVV10": -1.77, "rev-vdW-DF2": -1.45}, {"member": "Cu_B–v_N", "note": "HSE06's gap is 5.67 eV. At the charge +1 the carrier is lower when spread over the cell in r²SCAN+rVV10, where a higher state that holds it is counted.", "HSE06": -3.27, "screened hybrid": -3.22, "r²SCAN+rVV10": -3.19}, {"member": "Zn_B–v_N", "note": "HSE06's gap is 5.67 eV.", "HSE06": -3.32, "screened hybrid": -3.36}, {"member": "Ga_B–v_N", "note": "HSE06's gap is 5.67 eV.", "HSE06": -1.05, "screened hybrid": -0.93, "r²SCAN+rVV10": -1.37, "rev-vdW-DF2": -1.09}, {"member": "Ge_B–v_N", "note": "HSE06's gap is 5.67 eV.", "HSE06": -2.02, "screened hybrid": -1.72, "r²SCAN+rVV10": -2.25, "rev-vdW-DF2": -2.22}, {"member": "As_B–v_N", "note": "HSE06's gap is 5.67 eV.", "HSE06": -1.09, "screened hybrid": -0.99, "r²SCAN+rVV10": -1.42, "rev-vdW-DF2": -1.14}, {"member": "Nb_B–v_N", "note": "HSE06's gap is 5.67 eV.", "HSE06": -1.42, "screened hybrid": -1.19, "r²SCAN+rVV10": -1.61, "rev-vdW-DF2": -1.49}, {"member": "Ag_B–v_N", "note": "HSE06's gap is 5.67 eV.", "HSE06": -2.87, "screened hybrid": -2.7, "r²SCAN+rVV10": -3.0, "rev-vdW-DF2": -2.72}, {"member": "Cd_B–v_N", "note": "HSE06's gap is 5.67 eV.", "HSE06": -3.14, "screened hybrid": -3.05, "r²SCAN+rVV10": -3.11}, {"member": "In_B–v_N", "note": "HSE06's gap is 5.67 eV.", "HSE06": -1.29, "screened hybrid": -1.13, "r²SCAN+rVV10": -1.56, "rev-vdW-DF2": -1.3}, {"member": "Sn_B–v_N", "note": "HSE06's gap is 5.67 eV.", "HSE06": -2.48, "screened hybrid": -2.22, "r²SCAN+rVV10": -2.68, "rev-vdW-DF2": -2.55}, {"member": "Sb_B–v_N", "note": "HSE06's gap is 5.67 eV.", "HSE06": -1.22, "screened hybrid": -1.11, "r²SCAN+rVV10": -1.54, "rev-vdW-DF2": -1.26}, {"member": "Ta_B–v_N", "note": "HSE06's gap is 5.67 eV.", "HSE06": -1.5, "screened hybrid": -1.27, "r²SCAN+rVV10": -1.66, "rev-vdW-DF2": -1.51}, {"member": "Re_B–v_N", "note": "HSE06's gap is 5.67 eV.", "HSE06": -1.87, "screened hybrid": -1.69, "r²SCAN+rVV10": -2.08, "rev-vdW-DF2": -1.93}, {"member": "Pb_B–v_N", "note": "HSE06's gap is 5.67 eV.", "HSE06": -2.97, "screened hybrid": -2.86, "r²SCAN+rVV10": -2.99, "rev-vdW-DF2": -2.61}, {"member": "Bi_B–v_N", "note": "HSE06's gap is 5.67 eV.", "HSE06": -1.08, "screened hybrid": -0.96, "r²SCAN+rVV10": -1.39, "rev-vdW-DF2": -1.15}], "agreement": {"margin": 0.1, "all methods": {"on_each_member's_sign": {"agree": 24, "disagree": 0}, "on_each_pair's_order": {"agree": 229, "disagree": 6, "too_close_to_tell": 41}}, "screened hybrid against HSE06": {"on_each_member's_sign": {"agree": 24, "disagree": 0}, "on_each_pair's_order": {"agree": 246, "disagree": 0, "too_close_to_tell": 30}, "mean_difference": 0.155, "mean_absolute_difference_as_percent_of_the_mean_size": 7.7, "mean_absolute_difference_in_changes_between_members_as_percent_of_their_mean_size": 9.9}, "r²SCAN+rVV10 against HSE06": {"on_each_member's_sign": {"agree": 23, "disagree": 0}, "on_each_pair's_order": {"agree": 221, "disagree": 1, "too_close_to_tell": 31}, "mean_difference": -0.193, "mean_absolute_difference_as_percent_of_the_mean_size": 10.2, "mean_absolute_difference_in_changes_between_members_as_percent_of_their_mean_size": 14.6}, "rev-vdW-DF2 against HSE06": {"on_each_member's_sign": {"agree": 21, "disagree": 0}, "on_each_pair's_order": {"agree": 175, "disagree": 0, "too_close_to_tell": 35}, "mean_difference": 0.00762, "mean_absolute_difference_as_percent_of_the_mean_size": 6.3, "mean_absolute_difference_in_changes_between_members_as_percent_of_their_mean_size": 20.9}}}, {"quantity": "the (0/-1) level, in eV above the middle of each method's own gap", "methods_and_checks": ["Plane-wave DFT, of single defects or pairs in free-standing monolayers, in cells of 72 to 252 sites at Γ, with no spin–orbit coupling. Each charge's lowest shape and spin was searched for, and charged cells are corrected to a lone defect. HSE06, r²SCAN+rVV10 and rev-vdW-DF2 are relaxed on their own lattices. The screened hybrid, whose exact exchange follows the sheet's screening, is a single point on HSE06's structure. X_Y is X on a site of Y, v a vacancy, ad an adatom and i an interstitial. The levels missed their lab check, by about 15% of the gap against 12 that were measured on substrates, and ordered those no better than chance. HSE06's type of doping was right in 24 of 26 cases. No formation energy was checked against a measurement."], "members": [{"member": "v_B–v_N", "note": "HSE06's gap is 5.67 eV.", "HSE06": 0.22, "screened hybrid": 0.22, "r²SCAN+rVV10": -0.29, "rev-vdW-DF2": 0.0}, {"member": "Be_B–v_N", "note": "HSE06's gap is 5.67 eV.", "HSE06": 2.07, "screened hybrid": 2.29, "r²SCAN+rVV10": 1.69, "rev-vdW-DF2": 1.82}, {"member": "C_B–v_N", "note": "HSE06's gap is 5.67 eV.", "HSE06": 2.42, "screened hybrid": 2.62, "r²SCAN+rVV10": 2.01, "rev-vdW-DF2": 2.09}, {"member": "O_B–v_N", "note": "HSE06's gap is 5.67 eV. At the charge 0 the same atoms were 3.5 eV lower as another defect, in HSE06, which isn't counted.", "HSE06": 2.26, "screened hybrid": 2.39, "r²SCAN+rVV10": 1.71, "rev-vdW-DF2": 1.85}, {"member": "Na_B–v_N", "note": "HSE06's gap is 5.67 eV.", "HSE06": 0.69, "screened hybrid": 0.91, "r²SCAN+rVV10": 0.53, "rev-vdW-DF2": 0.65}, {"member": "Mg_B–v_N", "note": "HSE06's gap is 5.67 eV.", "HSE06": 1.63, "screened hybrid": 1.86, "r²SCAN+rVV10": 1.26, "rev-vdW-DF2": 1.41}, {"member": "Al_B–v_N", "note": "HSE06's gap is 5.67 eV.", "HSE06": 1.52, "screened hybrid": 1.82, "r²SCAN+rVV10": 1.25, "rev-vdW-DF2": 1.27}, {"member": "Si_B–v_N", "note": "HSE06's gap is 5.67 eV.", "HSE06": 2.04, "screened hybrid": 2.18, "r²SCAN+rVV10": 1.65, "rev-vdW-DF2": 1.82}, {"member": "P_B–v_N", "note": "HSE06's gap is 5.67 eV.", "HSE06": 0.78, "screened hybrid": 1.0, "r²SCAN+rVV10": 0.47, "rev-vdW-DF2": 0.53}, {"member": "V_B–v_N", "note": "HSE06's gap is 5.67 eV.", "HSE06": 1.76, "screened hybrid": 1.99, "r²SCAN+rVV10": 1.44, "rev-vdW-DF2": 1.43}, {"member": "Cu_B–v_N", "note": "HSE06's gap is 5.67 eV.", "HSE06": -0.3, "screened hybrid": -0.17, "r²SCAN+rVV10": -0.58, "rev-vdW-DF2": -0.39}, {"member": "Zn_B–v_N", "note": "HSE06's gap is 5.67 eV.", "HSE06": 1.99, "screened hybrid": 2.16, "r²SCAN+rVV10": 1.62, "rev-vdW-DF2": 1.8}, {"member": "Ga_B–v_N", "note": "HSE06's gap is 5.67 eV.", "HSE06": 1.45, "screened hybrid": 1.87, "r²SCAN+rVV10": 1.17, "rev-vdW-DF2": 1.08}, {"member": "Ge_B–v_N", "note": "HSE06's gap is 5.67 eV.", "HSE06": 2.0, "screened hybrid": 2.23, "r²SCAN+rVV10": 1.65, "rev-vdW-DF2": 1.77}, {"member": "As_B–v_N", "note": "HSE06's gap is 5.67 eV.", "HSE06": 0.69, "screened hybrid": 0.94, "r²SCAN+rVV10": 0.43, "rev-vdW-DF2": 0.52}, {"member": "Nb_B–v_N", "note": "HSE06's gap is 5.67 eV.", "HSE06": 1.74, "screened hybrid": 1.93, "r²SCAN+rVV10": 1.36, "rev-vdW-DF2": 1.46}, {"member": "Ag_B–v_N", "note": "HSE06's gap is 5.67 eV.", "HSE06": -0.4, "screened hybrid": -0.25, "r²SCAN+rVV10": -0.58, "rev-vdW-DF2": -0.37}, {"member": "Cd_B–v_N", "note": "HSE06's gap is 5.67 eV.", "HSE06": 1.88, "screened hybrid": 2.16, "r²SCAN+rVV10": 1.65, "rev-vdW-DF2": 1.83}, {"member": "In_B–v_N", "note": "HSE06's gap is 5.67 eV.", "HSE06": 0.62, "screened hybrid": 0.92, "r²SCAN+rVV10": 0.34, "rev-vdW-DF2": 0.33}, {"member": "Sn_B–v_N", "note": "HSE06's gap is 5.67 eV.", "HSE06": 1.8, "screened hybrid": 2.02, "r²SCAN+rVV10": 1.45, "rev-vdW-DF2": 1.6}, {"member": "Sb_B–v_N", "note": "HSE06's gap is 5.67 eV.", "HSE06": 0.84, "screened hybrid": 1.1, "r²SCAN+rVV10": 0.61, "rev-vdW-DF2": 0.69}, {"member": "Ta_B–v_N", "note": "HSE06's gap is 5.67 eV.", "HSE06": 1.72, "screened hybrid": 1.88, "r²SCAN+rVV10": 1.38, "rev-vdW-DF2": 1.55}, {"member": "Re_B–v_N", "note": "HSE06's gap is 5.67 eV.", "HSE06": 1.21, "screened hybrid": 1.25, "r²SCAN+rVV10": 0.99, "rev-vdW-DF2": 1.49}, {"member": "Pb_B–v_N", "note": "HSE06's gap is 5.67 eV.", "HSE06": 1.75, "screened hybrid": 1.95, "r²SCAN+rVV10": 1.39, "rev-vdW-DF2": 1.54}, {"member": "Bi_B–v_N", "note": "HSE06's gap is 5.67 eV.", "HSE06": 0.95, "screened hybrid": 1.21, "r²SCAN+rVV10": 0.72, "rev-vdW-DF2": 0.8}], "agreement": {"margin": 0.1, "all methods": {"on_each_member's_sign": {"agree": 24, "disagree": 1}, "on_each_pair's_order": {"agree": 246, "disagree": 3, "too_close_to_tell": 51}}, "screened hybrid against HSE06": {"on_each_member's_sign": {"agree": 25, "disagree": 0}, "on_each_pair's_order": {"agree": 260, "disagree": 0, "too_close_to_tell": 40}, "mean_difference": 0.206, "mean_absolute_difference_as_percent_of_the_mean_size": 14.8, "mean_absolute_difference_in_changes_between_members_as_percent_of_their_mean_size": 10.6}, "r²SCAN+rVV10 against HSE06": {"on_each_member's_sign": {"agree": 24, "disagree": 1}, "on_each_pair's_order": {"agree": 261, "disagree": 0, "too_close_to_tell": 39}, "mean_difference": -0.32, "mean_absolute_difference_as_percent_of_the_mean_size": 23.1, "mean_absolute_difference_in_changes_between_members_as_percent_of_their_mean_size": 12.1}, "rev-vdW-DF2 against HSE06": {"on_each_member's_sign": {"agree": 24, "disagree": 0, "too_close_to_tell": 1}, "on_each_pair's_order": {"agree": 255, "disagree": 2, "too_close_to_tell": 43}, "mean_difference": -0.19, "mean_absolute_difference_as_percent_of_the_mean_size": 15.5, "mean_absolute_difference_in_changes_between_members_as_percent_of_their_mean_size": 17.0}}}]}